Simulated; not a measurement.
{"formula": "LaNbO4", "space_group": "I4_1/amd", "property": "effective masses", "method": {"name": "r²SCAN without spin–orbit coupling or phonons, as the bare bands' conductivity masses, averaged over each edge's carriers at 300 K", "program": "The DFT code and BoltzTraP2 26.3.1", "known_error": "In our tests against HSE06 with spin–orbit coupling, r²SCAN's mean masses were 8% off for the electrons of 12 semiconductors and 13% off for the holes of nine, which were mostly too light."}, "notes": ["A carrier's mass is the harmonic mean over directions.", "The distance to the next band is the least at one k-point, among the states within 0.1 eV of the edge.", "Coordinates of k are in the reciprocal axes of the conventional cell.", "The remaining notes are on the crystal's structure and ground state.", "In a wide-gap oxide of Ti, V, Nb, Ta, Mo or W, the gap in r²SCAN is typically 0 to 15% below the measured edge of absorption, by our tests."], "caution": "The crystal's structure or ground state is in some doubt; see the notes after the results.", "values": {"electron_mass_mₑ": 1.2, "electron_masses_by_direction_mₑ": {"in the ab plane": 1.3, "along c": 0.96}, "electron_density_of_states_mass_mₑ": 1.2, "effective_density_of_conduction_states_at_300_K_per_cm3": 3.2e+19, "conduction_bottom_at": "Γ", "distance_to_the_next_conduction_band_eV": 0.24, "hole_mass_mₑ": 2.1, "hole_masses_by_direction_mₑ": {"in the ab plane": 1.9, "along c": 3.1}, "hole_density_of_states_mass_mₑ": 7.7, "effective_density_of_valence_states_at_300_K_per_cm3": 5.4e+20, "valence_top_at": "zone-boundary point k = (0.5, 0, 0.5)", "distance_to_the_next_valence_band_eV": 0.0}, "structure": {"origin_choice": 2, "cell": {"a": 7.589, "c": 6.881}, "sites": [["La", "4a", 0, 0.75, 0.125], ["Nb", "4b", 0, 0.25, 0.375], ["O", "16h", 0, 0.0657, 0.1996]], "relaxed_in": "r²SCAN", "starting_structure": "a calculated one from the Alexandria database"}, "ground_state": {"method": "r²SCAN", "program": "dft", "energy_above_hull_meV_per_atom": 77, "magnetic_order": "none"}, "notes_on_the_results": {"notes": ["The remaining notes are on the crystal's structure and ground state.", "The crystal lies 77 meV per atom above another structure of this formula, a measured one (COD 1525401) in space group C2/c."]}, "run_times": {"this_property": ["r²SCAN single point with band energies, 2 runs (12 atoms, 45 k-points): 10 s (bands at 27 k-points) and 11 s (bands at 36 k-points) on 4 vCPUs (AMD EPYC).", "r²SCAN single point with band energies, 4 runs (12 atoms, 45 k-points): from 11 s (bands at 198 k-points) to 13 s (bands at 320 k-points) on 16 vCPUs (AMD EPYC), summing to 48 s.", "BoltzTraP2, band interpolation and Boltzmann transport (12 atoms, 8 bands, 471 irreducible k-points): 24 s on 4 vCPUs (AMD EPYC).", "Together these used 16 vCPU-minutes."]}}